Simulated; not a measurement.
{"formula": "OsSe2Br12", "space_group": "C2/m", "property": "band gap", "method": {"name": "HSE06, without phonons or spin–orbit coupling", "program": "dft", "known_error": "In our one test on a magnet of a 4d or 5d metal HSE06's gap was about 2 eV wider than the measured one, and in 44 magnetic insulators of 3d metals it missed by 0.7 eV on average."}, "notes": ["Whether the gap is direct is judged in the zone of the magnetic cell, which is twice as large as the crystal's primitive cell and folds its bands.", "Spin–orbit coupling, which is left out, may change this gap.", "The remaining notes are on the crystal's structure and ground state.", "The magnetic orders were compared without spin–orbit coupling, which is strong on Os, and can change which is lowest.", "r²SCAN+rVV10 can choose the wrong magnetic order, or give one to a crystal that really has none."], "structure": {"cell": {"a": 14.012, "b": 11.118, "c": 6.427, "beta": 114.08}, "sites": [["Os", "2a", 0, 0, 0], ["Se", "4i", 0.2837, 0, 0.2804], ["Br", "4i", 0.1213, 0, 0.8074], ["Br", "4i", 0.3597, 0, 0.6851], ["Br", "8j", 0.1095, 0.1572, 0.2643], ["Br", "8j", 0.1246, 0.3373, 0.7915]], "relaxed_in": "r²SCAN+rVV10", "starting_structure": "a calculated one from the Materials Project"}, "values": {"band_gap_eV": 1.34, "gap_type": "indirect, but nearly direct", "least_direct_gap_eV": 1.37, "band_gap_with_spin_orbit_eV": null}, "ground_state": {"method": "r²SCAN+rVV10", "program": "dft", "energy_above_hull_meV_per_atom": 2, "band_gap_eV": 0.44, "band_gap_with_spin_orbit_eV": 0.44, "magnetic_order": "antiferromagnetic"}, "notes_on_the_results": {"notes": ["HSE06 with spin–orbit coupling isn't set up here for magnets. The change that the coupling makes in r²SCAN+rVV10 would leave a gap of 1.35 eV, but what it does to this partly filled shell there needn't hold in HSE06."]}, "run_times": {"this_property": ["HSE06 single point with band energies (30 atoms, 9 k-points, bands at 6 k-points, spin-polarised): 64 s on 32 vCPUs (AMD EPYC)."]}}